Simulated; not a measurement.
{"series": "Exchange of H in MH4 with H2S, in the gas", "what_changes": "the central atom, M", "about": "These values are gathered from the members' own records, and the series may have further members that aren't given here. A pair of members is compared in the methods that have both. The methods disagree on it if two put it in opposite orders, each by more than any stated margin, and it's otherwise too close to tell if one is within that margin. Signs are counted likewise. A percentage is null where the mean size is within the margin. Agreement between methods doesn't show that they're right.", "quantities": [{"quantity": "the reaction's enthalpy at 298 K, in kJ/mol", "methods_and_checks": ["Single points, in Gaussian bases, on PBE0-D3(BJ) structures, with shared vibrational and spin–orbit terms. CCSD(T) is in a triple-zeta basis, with MP2's correction to quadruple zeta. A member may never have been made. The check that follows covers only the members that are marked as within it. On 30 measured exchange enthalpies (nearly all the mean, per ligand, of replacing all of a centre's halides, methyls or hydrides with HF or water), ωB97M-V is off by a mean of 5 kJ/mol (11%), and passes the marks that were set beforehand."], "members": [{"member": "TiH4", "ωB97M-V": -131.2, "PBE0-D3(BJ)": -141.0, "r²SCAN-D4": -153.7, "ωB97M(2)": -147.6, "CCSD(T)": -146.0}, {"member": "ZrH4", "ωB97M-V": -138.7, "PBE0-D3(BJ)": -144.5, "r²SCAN-D4": -153.8, "ωB97M(2)": -146.3, "CCSD(T)": -146.4}, {"member": "HfH4", "ωB97M-V": -138.4, "PBE0-D3(BJ)": -142.9, "r²SCAN-D4": -152.2, "ωB97M(2)": -145.5, "CCSD(T)": -146.8}, {"member": "SiH4", "ωB97M-V": -35.4, "PBE0-D3(BJ)": -38.3, "r²SCAN-D4": -41.3, "ωB97M(2)": -34.5, "CCSD(T)": -35.5}, {"member": "GeH4", "ωB97M-V": -21.9, "PBE0-D3(BJ)": -24.7, "r²SCAN-D4": -26.7, "ωB97M(2)": -22.7, "CCSD(T)": -22.9}], "agreement": {"margin": 4.0, "all methods": {"on_each_member's_sign": {"agree": 5, "disagree": 0}, "on_each_pair's_order": {"agree": 7, "disagree": 0, "too_close_to_tell": 3}}, "PBE0-D3(BJ) against ωB97M-V": {"on_each_member's_sign": {"agree": 5, "disagree": 0}, "on_each_pair's_order": {"agree": 7, "disagree": 0, "too_close_to_tell": 3}, "mean_difference": -5.16, "mean_absolute_difference_as_percent_of_the_mean_size": 5.5, "mean_absolute_difference_in_changes_between_members_as_percent_of_their_mean_size": 5.0}, "r²SCAN-D4 against ωB97M-V": {"on_each_member's_sign": {"agree": 5, "disagree": 0}, "on_each_pair's_order": {"agree": 7, "disagree": 0, "too_close_to_tell": 3}, "mean_difference": -12.4, "mean_absolute_difference_as_percent_of_the_mean_size": 13.3, "mean_absolute_difference_in_changes_between_members_as_percent_of_their_mean_size": 13.3}, "ωB97M(2) against ωB97M-V": {"on_each_member's_sign": {"agree": 5, "disagree": 0}, "on_each_pair's_order": {"agree": 7, "disagree": 0, "too_close_to_tell": 3}, "mean_difference": -6.2, "mean_absolute_difference_as_percent_of_the_mean_size": 7.0, "mean_absolute_difference_in_changes_between_members_as_percent_of_their_mean_size": 12.3}, "CCSD(T) against ωB97M-V": {"on_each_member's_sign": {"agree": 5, "disagree": 0}, "on_each_pair's_order": {"agree": 7, "disagree": 0, "too_close_to_tell": 3}, "mean_difference": -6.4, "mean_absolute_difference_as_percent_of_the_mean_size": 6.9, "mean_absolute_difference_in_changes_between_members_as_percent_of_their_mean_size": 10.9}}}, {"quantity": "the saddle point's enthalpy over the separate reactants at 298 K, in kJ/mol", "methods_and_checks": ["Single points, in Gaussian bases, on PBE0-D3(BJ) structures, with shared vibrational and spin–orbit terms. CCSD(T) is in a triple-zeta basis, with MP2's correction to quadruple zeta. A member may never have been made. The check that follows covers only the members that are marked as within it. A check on 9 measured activation energies (of β-hydride elimination from alkyls of B, Al and Ga, and of the decay of SiH4, Si2H6 and GeH4) missed its marks, as only 5 gave a saddle in PBE0. With ωB97M-V added for such saddles, 9 of the same cases give one, and ωB97M-V is off by a mean of 10 kJ/mol (6.3%), and most on Si2H6, whose saddle lies under its products. Its changes between like molecules are 83% off, and too few are clear for a verdict. Any complex of the two reactants isn't calculated here. Where a Lewis acid meets a base such as NH3 or H2O, the barrier from their complex can be higher by 100 kJ/mol or more."], "members": [{"member": "TiH4", "note": "PBE0-D3(BJ) gave no saddle here that could be followed down to both sides, so for this barrier the structures and vibrations of the saddle and the reactants are ωB97M-V's. The saddle lies below the separate reactants, which first bind to each other. ", "ωB97M-V": -24.7, "PBE0-D3(BJ)": -45.8, "r²SCAN-D4": -50.1, "ωB97M(2)": -35.1, "CCSD(T)": -36.1}, {"member": "ZrH4", "note": "The saddle lies below the separate reactants, which first bind to each other.", "ωB97M-V": -24.0, "PBE0-D3(BJ)": -37.9, "r²SCAN-D4": -40.4, "ωB97M(2)": -26.8, "CCSD(T)": -26.1}, {"member": "HfH4", "note": "The saddle lies below the separate reactants, which first bind to each other.", "ωB97M-V": -20.9, "PBE0-D3(BJ)": -36.3, "r²SCAN-D4": -40.5, "ωB97M(2)": -24.9, "CCSD(T)": -23.6}, {"member": "SiH4", "ωB97M-V": 205.2, "PBE0-D3(BJ)": 179.3, "r²SCAN-D4": 177.1, "ωB97M(2)": 213.3, "CCSD(T)": 211.6}, {"member": "GeH4", "ωB97M-V": 228.2, "PBE0-D3(BJ)": 202.2, "r²SCAN-D4": 200.2, "ωB97M(2)": 235.6, "CCSD(T)": 234.8}], "agreement": {"margin": 4.0, "all methods": {"on_each_member's_sign": {"agree": 5, "disagree": 0}, "on_each_pair's_order": {"agree": 7, "disagree": 0, "too_close_to_tell": 3}}, "PBE0-D3(BJ) against ωB97M-V": {"on_each_member's_sign": {"agree": 5, "disagree": 0}, "on_each_pair's_order": {"agree": 7, "disagree": 0, "too_close_to_tell": 3}, "mean_difference": -20.5, "mean_absolute_difference_as_percent_of_the_mean_size": 20.3, "mean_absolute_difference_in_changes_between_members_as_percent_of_their_mean_size": 4.7}, "r²SCAN-D4 against ωB97M-V": {"on_each_member's_sign": {"agree": 5, "disagree": 0}, "on_each_pair's_order": {"agree": 7, "disagree": 0, "too_close_to_tell": 3}, "mean_difference": -23.5, "mean_absolute_difference_as_percent_of_the_mean_size": 23.4, "mean_absolute_difference_in_changes_between_members_as_percent_of_their_mean_size": 4.3}, "ωB97M(2) against ωB97M-V": {"on_each_member's_sign": {"agree": 5, "disagree": 0}, "on_each_pair's_order": {"agree": 7, "disagree": 0, "too_close_to_tell": 3}, "mean_difference": -0.34, "mean_absolute_difference_as_percent_of_the_mean_size": 6.5, "mean_absolute_difference_in_changes_between_members_as_percent_of_their_mean_size": 6.6}, "CCSD(T) against ωB97M-V": {"on_each_member's_sign": {"agree": 5, "disagree": 0}, "on_each_pair's_order": {"agree": 7, "disagree": 0, "too_close_to_tell": 3}, "mean_difference": -0.64, "mean_absolute_difference_as_percent_of_the_mean_size": 5.8, "mean_absolute_difference_in_changes_between_members_as_percent_of_their_mean_size": 6.1}}}]}